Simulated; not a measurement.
{"conductor": "Os (hcp)", "space_group": "P6_3/mmc (194)", "shape": "a free-standing wire along [10-10]", "atoms_in_the_bare_cut's_repeat": "Os6", "nominal_diameter_nm_at_r²SCAN's_lattice": 0.48, "series": ["The wires of Os (hcp) along [10-10]"], "about": "The ballistic conductance counts the channels that are open along the current, with the atoms at rest. It's the most that this perfect periodic structure could pass, with ideal contacts, and isn't a resistivity: a real line conducts far less once it's longer than a mean free path, and roughness can scatter its surface's states most.", "method": "Plane-wave PAW DFT in VASP, in r²SCAN, PBEsol and RPBE, at 450 eV, with the datasets Os, about 11 Å of vacuum and no dipole correction. The structure is r²SCAN's, and in PBEsol and RPBE it's scaled evenly to that method's own bulk volume, without being relaxed again. The self-consistent run, which gives the work function, has a Gaussian smearing of 0.06 eV, and k-points that span 60 Å or more. In its fixed potential we took the bands and their slopes at 62 k-points in r²SCAN, on a mesh that is 5 times as fine near the Fermi level. Our own script then continued each level linearly across its cell of that mesh, found the chemical potential at 300 K, and averaged the number of open channels over the electrons' energies. The bulk's values are calculated likewise, along the same direction. The nominal diameter and cross-section are those of a cylinder that holds the conductor's atoms at the bulk's mean volume for an atom. The excess energy is at 0 K, over as much of the bulk crystal as its atoms make. 1 fΩ m² is 10⁻¹⁵ Ω m², and one quantum is 77.5 µS.", "structure_found_by": "Of the round cuts of about this diameter through the crystal, we took the one that breaks the fewest bonds for its girth, by a count of bonds and not by DFT. It keeps r²SCAN's bulk lattice along its axis, in the shortest repeat. PBEsol relaxed all its atoms, both as cut and from a shaken start with no symmetry. The shaken one ended no lower, to within 4 meV, so r²SCAN then relaxed the other. Longer repeats and other packings weren't searched, so it needn't be the lowest form, and a real wire might reconstruct or break up. r²SCAN's relaxation has 0.1 eV of smearing, and k-points that span 40 Å or more. With those it also tried a start with parallel moments and one with mixed signs. The cell is 0.442 eV lower with moments, so it was relaxed again with them, and the other methods start from those. Each method's final run also started from larger moments, whose state is taken, with no further relaxation, if it's over 3 meV lower. r²SCAN was also searched again with its final run's settings, from parallel and mixed moments, and the lowest settled state is taken if it's over 3 meV lower, in that method alone and with no further relaxation. Another magnetic order may be lower still.", "tests": "Our sums gave free electrons' exact conductance within 1% in one, two and three dimensions, but they can miscount at a node or a small gap, usually upwards, unless the mesh there is very fine. Several metals' bulk conductances are within about 1% of those that a second code, our DFT code, gave by another method, and CoSi's and CuAl2's within 3%. A finer mesh moved most tested bulks' by at most about 1%. In six wires, of Cu, Ru, Mo, NiAl, CoSi and NbAs, a cutoff of 600 eV, 5 Å more vacuum or denser k-points in the self-consistent run moved r²SCAN's conductance by at most 1.3%, its excess energy by 0.2% and its work function by 0.09 eV (2%). Two other settings matter more. ", "lab_check": "The conductance hasn't been checked against measurements. The work functions missed our check, on 24 clean faces of ten elements, in films of 1.5 nm or more, against Derry, Kern and Worth's recommended values (as arXiv:1902.07811 quotes them). On average r²SCAN's were 0.28 eV (5.9%) off, PBEsol's 0.20 eV (4.2%) and RPBE's 0.41 eV (8.7%), mostly too low, where our mark was 5%. Their changes between faces were 38 to 43% off, against a mark of 35%, though about 89% had the right sign.", "doubts": ["Some of these results are doubtful; see the notes after them."], "results": {"r²SCAN": {"ballistic_conductance_along": {"[10-10]": {"in_quanta_of_2e2_over_h": 2.52, "per_area_of_the_cross_section_per_fOhm_m2": 1.1, "the_bulk's_per_fOhm_m2": 1.12, "over_the_bulk's": 0.98, "quanta_with_the_chemical_potential_shifted_by_eV": {"-0.2": 2.99, "-0.1": 2.92, "+0.1": 2.18, "+0.2": 1.96}, "percent_in_the_up_spin": 60, "conductivity_over_the_bulk's_if_all_states_had_one_lifetime": 0.667}}, "density_of_states_at_the_chemical_potential_per_eV_and_atom_of_the_conductor": 0.783, "the_bulk's_density_of_states": 0.577, "work_function_eV": 4.67, "excess_energy_eV_per_atom": 2.917, "excess_energy_per_nominal_surface_J_m2": 3.96, "moments_in_the_atoms'_spheres_muB": {"least": 0.3, "most": 1.07, "sum": 4.88}}, "PBEsol": {"lengths_scaled_by": 0.9967, "ballistic_conductance_along": {"[10-10]": {"in_quanta_of_2e2_over_h": 3.68, "per_area_of_the_cross_section_per_fOhm_m2": 1.62, "the_bulk's_per_fOhm_m2": 1.14, "over_the_bulk's": 1.42, "quanta_with_the_chemical_potential_shifted_by_eV": {"-0.2": 2.7, "-0.1": 2.99, "+0.1": 3.8, "+0.2": 3.57}, "percent_in_the_up_spin": 49, "conductivity_over_the_bulk's_if_all_states_had_one_lifetime": 0.523}}, "density_of_states_at_the_chemical_potential_per_eV_and_atom_of_the_conductor": 1.93, "the_bulk's_density_of_states": 0.59, "work_function_eV": 4.67, "excess_energy_eV_per_atom": 3.141, "excess_energy_per_nominal_surface_J_m2": 4.29, "moments_in_the_atoms'_spheres_muB": {"least": 0.08, "most": 0.81, "sum": 3.4}}, "RPBE": {"lengths_scaled_by": 1.0085, "ballistic_conductance_along": {"[10-10]": {"in_quanta_of_2e2_over_h": 3.35, "per_area_of_the_cross_section_per_fOhm_m2": 1.44, "the_bulk's_per_fOhm_m2": 1.12, "over_the_bulk's": 1.29, "quanta_with_the_chemical_potential_shifted_by_eV": {"-0.2": 2.6, "-0.1": 2.87, "+0.1": 3.44, "+0.2": 2.64}, "percent_in_the_up_spin": 59, "conductivity_over_the_bulk's_if_all_states_had_one_lifetime": 0.589}}, "density_of_states_at_the_chemical_potential_per_eV_and_atom_of_the_conductor": 1.67, "the_bulk's_density_of_states": 0.629, "work_function_eV": 4.47, "excess_energy_eV_per_atom": 2.601, "excess_energy_per_nominal_surface_J_m2": 3.47, "moments_in_the_atoms'_spheres_muB": {"least": 0.17, "most": 0.92, "sum": 4.02}}, "PBEsol+SOC": {"no_result": "It's magnetic in PBEsol, and we added spin–orbit coupling only where there are no moments."}}, "agreement_on_the_conductance_per_area": {"[10-10]": {"range_across_methods_as_percent_of_their_mean": 37, "it_is": "within 3% of the bulk's in at least one method"}}, "inside_the_wire": {"about": "In r²SCAN. The shares of the conductance along [10-10] weigh each state by its projections on the atoms' spheres, which favour d orbitals.", "a_bond_joins_atoms_of_the_ideal_cut_within_A": 3.21, "percent_of_the_bulk's_bonds_lost": 53, "mean_change_in_a_bond's_length_percent": -5.4, "widest_distance_across_between_nuclei_A": 3.2, "percent_of_atoms_that_lost_a_bond": 100, "percent_of_the_conductance_on_those": 100}, "structure_in_r²SCAN": {"repeat_A": [[4.7467, 0.0, 0.0]], "currents'_directions": {"[10-10]": [1.0, 0.0, 0.0]}, "atoms_A": [["Os", 3.205, 3.625, 5.309], ["Os", 1.542, 3.625, 7.248], ["Os", 0.678, 4.85, 5.262], ["Os", 4.069, 4.85, 7.296], ["Os", 0.678, 2.4, 5.262], ["Os", 4.069, 2.4, 7.296]], "their_moments_muB": [0.27, 0.27, 1.07, 1.07, 1.07, 1.07]}, "notes_on_the_results": {"doubts": ["It has moments in r²SCAN, unlike the bulk in these runs. r²SCAN tends to overestimate a metal's moments, so they may be too large or spurious."]}, "run_times": ["r²SCAN relaxation of a bulk crystal, in VASP, 2 runs (2 atoms): 18 to 80 s each on 16 vCPUs (AMD EPYC, Intel Xeon).", "r²SCAN bands of a bulk crystal, in VASP (2 atoms): 145 s on 16 vCPUs (AMD EPYC).", "PBEsol relaxation of a bulk crystal, in VASP, 2 runs (2 atoms): 9 to 31 s each on 16 vCPUs (AMD EPYC, Intel Xeon).", "PBEsol bands of a bulk crystal, in VASP (2 atoms): 44 s on 16 vCPUs (Intel Xeon).", "RPBE relaxation of a bulk crystal, in VASP, 2 runs (2 atoms): 13 to 30 s each on 16 vCPUs (AMD EPYC, Intel Xeon).", "RPBE bands of a bulk crystal, in VASP (2 atoms): 77 s on 16 vCPUs (AMD EPYC).", "PBEsol bands with spin–orbit coupling of a bulk crystal, in VASP (2 atoms): 180 s on 16 vCPUs (Intel Xeon).", "PBEsol relaxation of a wire, in VASP, 2 runs (6 atoms): 41 to 98 s each on 16 vCPUs (AMD EPYC, Intel Xeon).", "r²SCAN relaxation of a wire, in VASP, 2 runs (6 atoms): 155 to 804 s each on 16 vCPUs (Intel Xeon).", "r²SCAN single point of a wire, in VASP, 5 runs (6 atoms): 102 to 724 s each on 16 vCPUs (AMD EPYC, Intel Xeon).", "r²SCAN relaxation of a wire, in VASP, which ended unfinished (6 atoms): 506 s on 16 vCPUs (Intel Xeon).", "r²SCAN bands of a wire, in VASP (6 atoms): 618 s on 16 vCPUs (AMD EPYC).", "r²SCAN single point of a bulk crystal, in VASP (2 atoms): 87 s on 16 vCPUs (AMD EPYC).", "PBEsol bands of a wire, in VASP (6 atoms): 447 s on 16 vCPUs (Intel Xeon).", "PBEsol single point of a wire, in VASP (6 atoms): 76 s on 16 vCPUs (AMD EPYC).", "PBEsol single point of a bulk crystal, in VASP (2 atoms): 47 s on 16 vCPUs (Intel Xeon).", "RPBE bands of a wire, in VASP (6 atoms): 436 s on 16 vCPUs (AMD EPYC).", "RPBE single point of a wire, in VASP (6 atoms): 59 s on 16 vCPUs (AMD EPYC).", "RPBE single point of a bulk crystal, in VASP (2 atoms): 27 s on 16 vCPUs (AMD EPYC)."]}